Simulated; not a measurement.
{"formula": "TaVCo", "space_group": "Amm2", "property": "plasma frequency and Fermi velocity", "method": {"name": "r²SCAN", "program": "The DFT code and BoltzTraP2 26.3.1", "known_error": "In our tests on 28 metals, its plasma frequencies missed the measured ones by 13% in the median and were mostly too high, most of all in the magnets Fe and FeSn, at 1.7 and 2.6 times the measured."}, "notes": ["BoltzTraP2 interpolated the bands from 744 irreducible k-points. The sums over the Fermi surface are at 300 K, without spin–orbit coupling. The plasma frequency is Drude's, unscreened. All electrons are taken to have one mean free path λ, which isn't calculated. Correlations that make electrons heavier are left out.", "These are the figures of the magnetic order that is given, and can change much with that order.", "The remaining notes are on the crystal's structure and ground state.", "r²SCAN puts the magnetic metals Cr, Fe and Co too low in energy beside many of their compounds, so one that has been made can seem unstable, most of all where that element is among its competing phases.", "r²SCAN can give a metal moments that are too large, or that the real one lacks, and can choose the wrong order."], "structure": {"cell": {"a": 7.859, "b": 4.91, "c": 8.517}, "sites": [["Ta", "4c", 0.1923, 0, 0], ["Ta", "4c", 0.3189, 0, 0.33], ["V", "4c", 0.2658, 0, 0.6641], ["V", "4d", 0, 0.2444, 0.2579], ["Co", "2a", 0, 0, 0.5032], ["Co", "2b", 0.5, 0, 0.8419], ["Co", "4e", 0.5, 0.2409, 0.0823]], "relaxed_in": "r²SCAN", "starting_structure": "a calculated one from the Open Quantum Materials Database"}, "values": {"plasma_frequency_eV": 1.5, "rms_fermi_velocity_1e5_m_per_s": 1.19, "resistivity_times_mean_free_path_1e-16_ohm_m2": 28.0, "lowest_plasma_frequency_eV": 1.35, "highest_plasma_frequency_eV": 1.73, "resistivity_times_mean_free_path_along_best_axis_1e-16_ohm_m2": 21.9, "resistivity_times_mean_free_path_along_worst_axis_1e-16_ohm_m2": 33.3}, "ground_state": {"method": "r²SCAN", "program": "dft", "energy_above_hull_meV_per_atom": 17, "magnetic_order": "antiferromagnetic"}, "notes_on_the_results": {"notes": ["The plasma frequency is 1.73 eV along a, 1.40 along c and 1.35 along b, with a root mean square of 1.50. On their own k-mesh, these sums have 0.84 states per eV and atom at the Fermi level.", "The resistivity times λ is 21.9 × 10⁻¹⁶ Ω m² along a, 31.8 along c and 33.3 along b, with a harmonic mean of 28.0."]}, "run_times": {"this_property": ["r²SCAN single point with band energies, 13 runs (24 atoms, 300 k-points, spin-polarised): from 75 s (bands at 52 k-points) to 3.8 min (bands at 160 k-points) on 16 vCPUs (AMD EPYC), summing to 35 min.", "BoltzTraP2, band interpolation and Boltzmann transport, 4 runs (24 atoms, 32 bands): from 7 s (52 irreducible k-points) to 11 s (744 irreducible k-points) on 4 vCPUs (AMD EPYC), summing to 36 s.", "Together these used 9.5 vCPU-hours."]}}